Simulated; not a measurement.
{"material": "amorphous LaYO₃ on GaN", "family": "amorphous insulators on GaN and silicon carbide", "design": {"channel": "GaN", "host": "Y", "guest": "La", "share": 0.5, "nitrogen": 0}, "what": "one periodic stack of amorphous LaYO₃ and GaN(0001), with two interfaces", "formula": "Ga120La20Y20H18N120O69", "method": "Quenched from the melt with the learned potential PET-MAD, and partly relaxed in r²SCAN with the channel's inner planes held. The barriers use this stack's line-up, HSE06 edges for the channel, and dielectric-dependent PBE0 edges for the vibrating glass. The channel is two mirrored halves, whose backs are capped with hydrogen and face each other across a gap.", "check_against_measurements": {"summary": "Barriers for holes were compared with 18 photoemission values from three groups, mostly of simple oxides on GaN. A change of insulator within one group's values was 0.63 eV off, against 1.03 eV for predicting no change, but among the metal oxides alone it was hardly better than predicting no change. Barriers for electrons failed the same check (1.6 eV off, no better than no change), and oxynitrides, the interface's own dipole and the other properties are unchecked.", "properties": {"barrier for holes": {"bar": "missed, with an error in a change of 0.63 eV, where 0.5 was allowed and predicting no change gives 1.03", "least_change_taken_as_resolved": "0.65 eV"}}, "failed": {"barrier for electrons": "an error in a change of 1.63 eV, against a bar of 0.50 and 1.60 for predicting no change"}}, "caveats": ["The hybrid's gaps of these glasses can miss those of real films by about 2 eV either way. Silica's is 9.9 eV against a measured 8.9 (Afanas'ev and Stesmans, 2000), and MgO's barriers on GaN are 2.3 eV for holes and 0.1 for electrons, against a measured 1.2 and 2.8 (Supardan and colleagues, 2019)."], "caution": "Some of these results are doubtful; see the notes after them.", "against_photoemission": "This very pair wasn't compared. In the check's La₂O₃ on GaN, the barrier for holes is 0.97 eV below one group's measured value. This design may miss by another amount.", "quench_ps": 13.8, "barriers_ev": {"electrons": 1.687, "holes": 0.544}, "r2scan_gap_at_one_k_point_ev": 2.14, "largest_force_left_ev_angstrom": 0.186, "structure_from_learned_potential": {"lattice_angstrom": [[9.567, 5.524, 0.0], [-9.567, 5.524, 0.0], [0.0, 0.0, 47.478]], "sites_fractional": [["Ga", 0.0021, 0.4941, 0.5924], ["Ga", 0.1577, 0.824, 0.5946], ["Ga", 0.011, 0.0057, 0.5897], ["Ga", 0.1723, 0.3374, 0.5914], ["Ga", 0.3325, 0.67, 0.591], ["Ga", 0.3395, 0.1767, 0.5924], ["Ga", 0.4986, 0.4976, 0.5779], ["Ga", 0.6581, 0.825, 0.5898], ["Ga", 0.4997, 0.0006, 0.593], ["Ga", 0.6747, 0.3364, 0.5926], ["Ga", 0.8329, 0.6688, 0.5901], ["Ga", 0.8354, 0.1574, 0.597], ["N", 0.1639, 0.6638, 0.5777], ["N", 0.329, 0.9997, 0.5807], ["N", 0.1747, 0.1736, 0.5769], ["N", 0.3341, 0.5045, 0.5759], ["N", 0.4985, 0.8362, 0.5772], ["N", 0.5073, 0.3332, 0.576], ["N", 0.6672, 0.6654, 0.575], ["N", 0.8328, 0.9929, 0.5789], ["N", 0.6712, 0.1662, 0.58], ["N", 0.8383, 0.5026, 0.5783], ["N", 0.0003, 0.8335, 0.5774], ["N", 0.9986, 0.3254, 0.579], ["Ga", 0.1653, 0.6665, 0.5368], ["Ga", 0.3321, 0.9989, 0.5379], ["Ga", 0.1681, 0.1679, 0.5361], ["Ga", 0.3293, 0.5006, 0.5346], ["Ga", 0.4995, 0.8341, 0.5363], ["Ga", 0.5009, 0.3289, 0.5347], ["Ga", 0.6704, 0.6702, 0.5341], ["Ga", 0.8337, 0.0005, 0.5372], ["Ga", 0.6682, 0.166, 0.5379], ["Ga", 0.8343, 0.5, 0.5368], ["Ga", 0.0011, 0.8336, 0.5364], ["Ga", 0.9984, 0.3313, 0.5375], ["N", 0.0, 0.5, 0.5228], ["N", 0.1667, 0.8333, 0.5228], ["N", 0.0, 0.0, 0.5228], ["N", 0.1667, 0.3333, 0.5228], ["N", 0.3333, 0.6667, 0.5228], ["N", 0.3333, 0.1667, 0.5228], ["N", 0.5, 0.5, 0.5228], ["N", 0.6667, 0.8333, 0.5228], ["N", 0.5, 0.0, 0.5228], ["N", 0.6667, 0.3333, 0.5228], ["N", 0.8333, 0.6667, 0.5228], ["N", 0.8333, 0.1667, 0.5228], ["Ga", 0.0, 0.5, 0.4816], ["Ga", 0.1667, 0.8333, 0.4816], ["Ga", 0.0, 0.0, 0.4816], ["Ga", 0.1667, 0.3333, 0.4816], ["Ga", 0.3333, 0.6667, 0.4816], ["Ga", 0.3333, 0.1667, 0.4816], ["Ga", 0.5, 0.5, 0.4816], ["Ga", 0.6667, 0.8333, 0.4816], ["Ga", 0.5, 0.0, 0.4816], ["Ga", 0.6667, 0.3333, 0.4816], ["Ga", 0.8333, 0.6667, 0.4816], ["Ga", 0.8333, 0.1667, 0.4816], ["N", 0.1667, 0.6667, 0.4681], ["N", 0.3333, 1.0, 0.4681], ["N", 0.1667, 0.1667, 0.4681], ["N", 0.3333, 0.5, 0.4681], ["N", 0.5, 0.8333, 0.4681], ["N", 0.5, 0.3333, 0.4681], ["N", 0.6667, 0.6667, 0.4681], ["N", 0.8333, 1.0, 0.4681], ["N", 0.6667, 0.1667, 0.4681], ["N", 0.8333, 0.5, 0.4681], ["N", 0.0, 0.8333, 0.4681], ["N", 1.0, 0.3333, 0.4681], ["Ga", 0.1667, 0.6667, 0.4269], ["Ga", 0.3333, 1.0, 0.4269], ["Ga", 0.1667, 0.1667, 0.4269], ["Ga", 0.3333, 0.5, 0.4269], ["Ga", 0.5, 0.8333, 0.4269], ["Ga", 0.5, 0.3333, 0.4269], ["Ga", 0.6667, 0.6667, 0.4269], ["Ga", 0.8333, 1.0, 0.4269], ["Ga", 0.6667, 0.1667, 0.4269], ["Ga", 0.8333, 0.5, 0.4269], ["Ga", 0.0, 0.8333, 0.4269], ["Ga", 1.0, 0.3333, 0.4269], ["N", 0.0, 0.5, 0.4134], ["N", 0.1667, 0.8333, 0.4134], ["N", 0.0, 0.0, 0.4134], ["N", 0.1667, 0.3333, 0.4134], ["N", 0.3333, 0.6667, 0.4134], ["N", 0.3333, 0.1667, 0.4134], ["N", 0.5, 0.5, 0.4134], ["N", 0.6667, 0.8333, 0.4134], ["N", 0.5, 0.0, 0.4134], ["N", 0.6667, 0.3333, 0.4134], ["N", 0.8333, 0.6667, 0.4134], ["N", 0.8333, 0.1667, 0.4134], ["Ga", 0.0, 0.5, 0.3722], ["Ga", 0.1667, 0.8333, 0.3722], ["Ga", 0.0, 0.0, 0.3722], ["Ga", 0.1667, 0.3333, 0.3722], ["Ga", 0.3333, 0.6667, 0.3722], ["Ga", 0.3333, 0.1667, 0.3722], ["Ga", 0.5, 0.5, 0.3722], ["Ga", 0.6667, 0.8333, 0.3722], ["Ga", 0.5, 0.0, 0.3722], ["Ga", 0.6667, 0.3333, 0.3722], ["Ga", 0.8333, 0.6667, 0.3722], ["Ga", 0.8333, 0.1667, 0.3722], ["N", 0.1667, 0.6667, 0.3587], ["N", 0.3333, 1.0, 0.3587], ["N", 0.1667, 0.1667, 0.3587], ["N", 0.3333, 0.5, 0.3587], ["N", 0.5, 0.8333, 0.3587], ["N", 0.5, 0.3333, 0.3587], ["N", 0.6667, 0.6667, 0.3587], ["N", 0.8333, 1.0, 0.3587], ["N", 0.6667, 0.1667, 0.3587], ["N", 0.8333, 0.5, 0.3587], ["N", 0.0, 0.8333, 0.3587], ["N", 1.0, 0.3333, 0.3587], ["H", 0.3333, 1.0, 0.3372], ["H", 0.1667, 0.1667, 0.3372], ["H", 0.3333, 0.5, 0.3372], ["H", 0.5, 0.8333, 0.3372], ["H", 0.6667, 0.6667, 0.3372], ["H", 0.6667, 0.1667, 0.3372], ["H", 0.8333, 0.5, 0.3372], ["H", 0.0, 0.8333, 0.3372], ["H", 1.0, 0.3333, 0.3372], ["Ga", 0.0014, 0.4999, 0.0004], ["Ga", 0.1763, 0.8373, 0.0012], ["Ga", 0.004, 0.997, 0.999], ["Ga", 0.1746, 0.3285, 0.9991], ["Ga", 0.3255, 0.6579, 0.9957], ["Ga", 0.3378, 0.1713, 0.9961], ["Ga", 0.5087, 0.5101, 0.9954], ["Ga", 0.6579, 0.8412, 0.0006], ["Ga", 0.5006, 0.9989, 0.0107], ["Ga", 0.6658, 0.3299, 0.9975], ["Ga", 0.8408, 0.6615, 0.002], ["Ga", 0.8397, 0.1678, 0.0077], ["N", 0.1688, 0.6661, 0.0138], ["N", 0.3391, 0.0097, 0.0144], ["N", 0.1697, 0.161, 0.0131], ["N", 0.3385, 0.5, 0.0119], ["N", 0.4888, 0.8257, 0.0146], ["N", 0.5022, 0.3384, 0.0112], ["N", 0.6737, 0.6761, 0.012], ["N", 0.8354, 0.9988, 0.0138], ["N", 0.6711, 0.1663, 0.0146], ["N", 0.8304, 0.4904, 0.0141], ["N", 0.0062, 0.8332, 0.0141], ["N", 0.0072, 0.3337, 0.0136], ["Ga", 0.168, 0.6668, 0.0544], ["Ga", 0.3307, 0.0018, 0.0559], ["Ga", 0.1676, 0.166, 0.0541], ["Ga", 0.3351, 0.5005, 0.0533], ["Ga", 0.4978, 0.8285, 0.056], ["Ga", 0.4995, 0.3345, 0.0529], ["Ga", 0.6667, 0.6664, 0.0538], ["Ga", 0.8341, 0.9978, 0.0555], ["Ga", 0.6683, 0.1698, 0.0567], ["Ga", 0.8329, 0.4984, 0.0549], ["Ga", 0.0007, 0.8335, 0.0549], ["Ga", 0.0038, 0.3361, 0.0554], ["N", 0.0, 0.5, 0.0682], ["N", 0.1667, 0.8333, 0.0682], ["N", 0.0, 0.0, 0.0682], ["N", 0.1667, 0.3333, 0.0682], ["N", 0.3333, 0.6667, 0.0682], ["N", 0.3333, 0.1667, 0.0682], ["N", 0.5, 0.5, 0.0682], ["N", 0.6667, 0.8333, 0.0682], ["N", 0.5, 0.0, 0.0682], ["N", 0.6667, 0.3333, 0.0682], ["N", 0.8333, 0.6667, 0.0682], ["N", 0.8333, 0.1667, 0.0682], ["Ga", 0.0, 0.5, 0.1094], ["Ga", 0.1667, 0.8333, 0.1094], ["Ga", 0.0, 0.0, 0.1094], ["Ga", 0.1667, 0.3333, 0.1094], ["Ga", 0.3333, 0.6667, 0.1094], ["Ga", 0.3333, 0.1667, 0.1094], ["Ga", 0.5, 0.5, 0.1094], ["Ga", 0.6667, 0.8333, 0.1094], ["Ga", 0.5, 0.0, 0.1094], ["Ga", 0.6667, 0.3333, 0.1094], ["Ga", 0.8333, 0.6667, 0.1094], ["Ga", 0.8333, 0.1667, 0.1094], ["N", 0.1667, 0.6667, 0.1229], ["N", 0.3333, 1.0, 0.1229], ["N", 0.1667, 0.1667, 0.1229], ["N", 0.3333, 0.5, 0.1229], ["N", 0.5, 0.8333, 0.1229], ["N", 0.5, 0.3333, 0.1229], ["N", 0.6667, 0.6667, 0.1229], ["N", 0.8333, 1.0, 0.1229], ["N", 0.6667, 0.1667, 0.1229], ["N", 0.8333, 0.5, 0.1229], ["N", 0.0, 0.8333, 0.1229], ["N", 1.0, 0.3333, 0.1229], ["Ga", 0.1667, 0.6667, 0.1641], ["Ga", 0.3333, 1.0, 0.1641], ["Ga", 0.1667, 0.1667, 0.1641], ["Ga", 0.3333, 0.5, 0.1641], ["Ga", 0.5, 0.8333, 0.1641], ["Ga", 0.5, 0.3333, 0.1641], ["Ga", 0.6667, 0.6667, 0.1641], ["Ga", 0.8333, 1.0, 0.1641], ["Ga", 0.6667, 0.1667, 0.1641], ["Ga", 0.8333, 0.5, 0.1641], ["Ga", 0.0, 0.8333, 0.1641], ["Ga", 1.0, 0.3333, 0.1641], ["N", 0.0, 0.5, 0.1776], ["N", 0.1667, 0.8333, 0.1776], ["N", 0.0, 0.0, 0.1776], ["N", 0.1667, 0.3333, 0.1776], ["N", 0.3333, 0.6667, 0.1776], ["N", 0.3333, 0.1667, 0.1776], ["N", 0.5, 0.5, 0.1776], ["N", 0.6667, 0.8333, 0.1776], ["N", 0.5, 0.0, 0.1776], ["N", 0.6667, 0.3333, 0.1776], ["N", 0.8333, 0.6667, 0.1776], ["N", 0.8333, 0.1667, 0.1776], ["Ga", 0.0, 0.5, 0.2188], ["Ga", 0.1667, 0.8333, 0.2188], ["Ga", 0.0, 0.0, 0.2188], ["Ga", 0.1667, 0.3333, 0.2188], ["Ga", 0.3333, 0.6667, 0.2188], ["Ga", 0.3333, 0.1667, 0.2188], ["Ga", 0.5, 0.5, 0.2188], ["Ga", 0.6667, 0.8333, 0.2188], ["Ga", 0.5, 0.0, 0.2188], ["Ga", 0.6667, 0.3333, 0.2188], ["Ga", 0.8333, 0.6667, 0.2188], ["Ga", 0.8333, 0.1667, 0.2188], ["N", 0.1667, 0.6667, 0.2323], ["N", 0.3333, 1.0, 0.2323], ["N", 0.1667, 0.1667, 0.2323], ["N", 0.3333, 0.5, 0.2323], ["N", 0.5, 0.8333, 0.2323], ["N", 0.5, 0.3333, 0.2323], ["N", 0.6667, 0.6667, 0.2323], ["N", 0.8333, 1.0, 0.2323], ["N", 0.6667, 0.1667, 0.2323], ["N", 0.8333, 0.5, 0.2323], ["N", 0.0, 0.8333, 0.2323], ["N", 1.0, 0.3333, 0.2323], ["H", 0.3333, 1.0, 0.2538], ["H", 0.1667, 0.1667, 0.2538], ["H", 0.3333, 0.5, 0.2538], ["H", 0.5, 0.8333, 0.2538], ["H", 0.6667, 0.6667, 0.2538], ["H", 0.6667, 0.1667, 0.2538], ["H", 0.8333, 0.5, 0.2538], ["H", 0.0, 0.8333, 0.2538], ["H", 1.0, 0.3333, 0.2538], ["O", 0.325, 0.6717, 0.6291], ["Y", 0.2958, 0.2174, 0.7948], ["O", 0.6126, 0.1834, 0.6948], ["Y", 0.8766, 0.554, 0.6524], ["O", 0.8957, 0.0741, 0.7232], ["La", 0.4106, 0.5898, 0.7243], ["O", 0.2792, 0.535, 0.9005], ["O", 0.6695, 0.0971, 0.7566], ["O", 0.2015, 0.5217, 0.7478], ["O", 0.0491, 0.2304, 0.9077], ["O", 0.7876, 0.1375, 0.8603], ["O", 0.6738, 0.4844, 0.6789], ["Y", 0.2418, 0.5191, 0.7948], ["O", 0.059, 0.1265, 0.8465], ["O", 0.1026, 0.7738, 0.6314], ["O", 0.7511, 0.785, 0.9087], ["Y", 0.9427, 0.2256, 0.8242], ["Y", 0.1554, 0.8494, 0.6728], ["O", 0.8242, 0.5426, 0.7639], ["O", 0.834, 0.11, 0.6344], ["O", 0.7098, 0.9122, 0.6795], ["Y", 0.9245, 0.9243, 0.8054], ["O", 0.2722, 0.8871, 0.8513], ["O", 0.4204, 0.5859, 0.675], ["O", 0.6046, 0.57, 0.7313], ["Y", 0.4914, 0.8208, 0.6567], ["O", 0.7091, 0.5763, 0.8227], ["O", 0.3181, 0.6136, 0.8378], ["La", 0.0522, 0.7032, 0.9371], ["O", 0.1288, 0.655, 0.7935], ["O", 0.7119, 0.4605, 0.8932], ["O", 0.8911, 0.3397, 0.7915], ["O", 0.1252, 0.2814, 0.7883], ["Y", 0.6229, 0.8883, 0.7768], ["La", 0.4708, 0.9874, 0.7243], ["Y", 0.1753, 0.5009, 0.6563], ["O", 0.9822, 0.9723, 0.9605], ["O", 0.561, 0.1563, 0.9036], ["Y", 0.2768, 0.8813, 0.8037], ["O", 0.3807, 0.248, 0.6297], ["La", 0.8228, 0.6821, 0.8728], ["Y", 0.1851, 0.1881, 0.6558], ["O", 0.6754, 0.358, 0.6311], ["O", 0.0915, 0.2976, 0.6799], ["O", 0.142, 0.9802, 0.807], ["O", 0.2262, 0.8607, 0.9639], ["Y", 0.1327, 0.4387, 0.9354], ["O", 0.4736, 0.6414, 0.7845], ["La", 0.1875, 0.66, 0.8687], ["Y", 0.1974, 0.0357, 0.8599], ["Y", 0.5026, 0.1715, 0.6549], ["O", 0.6348, 0.2737, 0.9611], ["O", 0.0301, 0.5342, 0.9067], ["Y", 0.1485, 0.1259, 0.9305], ["O", 0.3402, 0.1591, 0.9566], ["O", 0.4077, 0.1526, 0.8274], ["O", 0.554, 0.548, 0.9573], ["La", 0.4517, 0.0125, 0.9409], ["O", 0.0562, 0.9327, 0.8966], ["O", 0.3754, 0.0052, 0.7661], ["O", 0.8615, 0.6562, 0.9636], ["O", 0.7951, 0.6684, 0.6288], ["La", 0.6, 0.1842, 0.7933], ["O", 0.3169, 0.6344, 0.9577], ["O", 0.0323, 0.616, 0.6879], ["O", 0.2932, 0.0819, 0.6773], ["O", 0.8159, 0.8509, 0.8446], ["La", 0.0357, 0.5768, 0.7382], ["O", 0.5146, 0.9395, 0.8119], ["La", 0.8463, 0.3586, 0.8799], ["O", 0.3419, 0.8273, 0.6886], ["O", 0.9438, 0.8444, 0.6823], ["La", 0.5203, 0.006, 0.8647], ["La", 0.238, 0.3704, 0.8671], ["O", 0.622, 0.7682, 0.6276], ["Y", 0.7741, 0.784, 0.9511], ["O", 0.4957, 0.9981, 0.6324], ["La", 0.8475, 0.1761, 0.6837], ["La", 0.672, 0.393, 0.7228], ["Y", 0.9139, 0.217, 0.7566], ["La", 0.5452, 0.3616, 0.9284], ["O", 0.3166, 0.2192, 0.8903], ["O", 0.051, 0.4081, 0.8506], ["O", 0.3717, 0.3916, 0.8235], ["Y", 0.8387, 0.8879, 0.6462], ["O", 0.3698, 0.8486, 0.9078], ["O", 0.045, 0.0238, 0.6283], ["O", 0.722, 0.3302, 0.8354], ["O", 0.8808, 0.3556, 0.7252], ["Y", 0.8952, 0.5232, 0.8098], ["La", 0.4845, 0.7055, 0.9168], ["La", 0.5426, 0.3685, 0.8509], ["O", 0.5481, 0.8211, 0.7335], ["O", 0.9917, 0.4657, 0.6314], ["La", 0.5503, 0.696, 0.8383], ["O", 0.5094, 0.3241, 0.7719], ["O", 0.9639, 0.6122, 0.853], ["Y", 0.6355, 0.566, 0.7779], ["O", 0.6404, 0.8704, 0.9626], ["O", 0.5861, 0.8518, 0.876], ["O", 0.0121, 0.5021, 0.9627], ["O", 0.2193, 0.3688, 0.6288], ["La", 0.8653, 0.0093, 0.8829], ["O", 0.8361, 0.0521, 0.7936], ["La", 0.7921, 0.8385, 0.7184], ["O", 0.5233, 0.5529, 0.8746], ["O", 0.7735, 0.8009, 0.7723], ["O", 0.1699, 0.2969, 0.9614], ["La", 0.5458, 0.5199, 0.6453]]}, "structure_after_r2scan": {"lattice_angstrom": [[9.567, 5.524, 0.0], [-9.567, 5.524, 0.0], [0.0, 0.0, 47.478]], "sites_fractional": [["Ga", 0.9991, 0.4943, 0.5937], ["Ga", 0.1561, 0.8243, 0.5941], ["Ga", 0.0058, 0.0024, 0.5888], ["Ga", 0.1687, 0.332, 0.5921], ["Ga", 0.3279, 0.6666, 0.5915], ["Ga", 0.3328, 0.1716, 0.5927], ["Ga", 0.4971, 0.4958, 0.5785], ["Ga", 0.6509, 0.8214, 0.59], ["Ga", 0.4954, 0.9982, 0.5937], ["Ga", 0.671, 0.3318, 0.5914], ["Ga", 0.8302, 0.6676, 0.5915], ["Ga", 0.8291, 0.153, 0.5972], ["N", 0.1606, 0.6617, 0.5778], ["N", 0.3269, 0.9984, 0.5802], ["N", 0.171, 0.1709, 0.5765], ["N", 0.3311, 0.5008, 0.5764], ["N", 0.4926, 0.8333, 0.5773], ["N", 0.5024, 0.3299, 0.5763], ["N", 0.6651, 0.6641, 0.5753], ["N", 0.8272, 0.9896, 0.5787], ["N", 0.6672, 0.1616, 0.5794], ["N", 0.8357, 0.5018, 0.5786], ["N", 0.9962, 0.8303, 0.5771], ["N", 0.9957, 0.3244, 0.58], ["Ga", 0.1647, 0.6661, 0.5372], ["Ga", 0.3318, 0.9987, 0.5381], ["Ga", 0.1679, 0.1678, 0.5361], ["Ga", 0.3289, 0.5003, 0.5351], ["Ga", 0.4986, 0.8341, 0.5365], ["Ga", 0.5004, 0.3286, 0.535], ["Ga", 0.6705, 0.6701, 0.5346], ["Ga", 0.8327, 1.0, 0.5373], ["Ga", 0.6674, 0.1647, 0.5379], ["Ga", 0.8347, 0.5007, 0.5372], ["Ga", 0.0004, 0.8328, 0.5366], ["Ga", 0.998, 0.3313, 0.5381], ["N", 0.0, 0.5, 0.5228], ["N", 0.1667, 0.8333, 0.5228], ["N", 0.0, 0.0, 0.5228], ["N", 0.1667, 0.3333, 0.5228], ["N", 0.3333, 0.6667, 0.5228], ["N", 0.3333, 0.1667, 0.5228], ["N", 0.5, 0.5, 0.5228], ["N", 0.6667, 0.8333, 0.5228], ["N", 0.5, 0.0, 0.5228], ["N", 0.6667, 0.3333, 0.5228], ["N", 0.8333, 0.6667, 0.5228], ["N", 0.8333, 0.1667, 0.5228], ["Ga", 0.0, 0.5, 0.4816], ["Ga", 0.1667, 0.8333, 0.4816], ["Ga", 0.0, 0.0, 0.4816], ["Ga", 0.1667, 0.3333, 0.4816], ["Ga", 0.3333, 0.6667, 0.4816], ["Ga", 0.3333, 0.1667, 0.4816], ["Ga", 0.5, 0.5, 0.4816], ["Ga", 0.6667, 0.8333, 0.4816], ["Ga", 0.5, 0.0, 0.4816], ["Ga", 0.6667, 0.3333, 0.4816], ["Ga", 0.8333, 0.6667, 0.4816], ["Ga", 0.8333, 0.1667, 0.4816], ["N", 0.1667, 0.6667, 0.4681], ["N", 0.3333, 1.0, 0.4681], ["N", 0.1667, 0.1667, 0.4681], ["N", 0.3333, 0.5, 0.4681], ["N", 0.5, 0.8333, 0.4681], ["N", 0.5, 0.3333, 0.4681], ["N", 0.6667, 0.6667, 0.4681], ["N", 0.8333, 1.0, 0.4681], ["N", 0.6667, 0.1667, 0.4681], ["N", 0.8333, 0.5, 0.4681], ["N", 0.0, 0.8333, 0.4681], ["N", 1.0, 0.3333, 0.4681], ["Ga", 0.1667, 0.6667, 0.4269], ["Ga", 0.3333, 1.0, 0.4269], ["Ga", 0.1667, 0.1667, 0.4269], ["Ga", 0.3333, 0.5, 0.4269], ["Ga", 0.5, 0.8333, 0.4269], ["Ga", 0.5, 0.3333, 0.4269], ["Ga", 0.6667, 0.6667, 0.4269], ["Ga", 0.8333, 1.0, 0.4269], ["Ga", 0.6667, 0.1667, 0.4269], ["Ga", 0.8333, 0.5, 0.4269], ["Ga", 0.0, 0.8333, 0.4269], ["Ga", 1.0, 0.3333, 0.4269], ["N", 0.0, 0.5, 0.4134], ["N", 0.1667, 0.8333, 0.4134], ["N", 0.0, 0.0, 0.4134], ["N", 0.1667, 0.3333, 0.4134], ["N", 0.3333, 0.6667, 0.4134], ["N", 0.3333, 0.1667, 0.4134], ["N", 0.5, 0.5, 0.4134], ["N", 0.6667, 0.8333, 0.4134], ["N", 0.5, 0.0, 0.4134], ["N", 0.6667, 0.3333, 0.4134], ["N", 0.8333, 0.6667, 0.4134], ["N", 0.8333, 0.1667, 0.4134], ["Ga", 0.0, 0.5, 0.3722], ["Ga", 0.1667, 0.8333, 0.3722], ["Ga", 0.0, 0.0, 0.3722], ["Ga", 0.1667, 0.3333, 0.3722], ["Ga", 0.3333, 0.6667, 0.3722], ["Ga", 0.3333, 0.1667, 0.3722], ["Ga", 0.5, 0.5, 0.3722], ["Ga", 0.6667, 0.8333, 0.3722], ["Ga", 0.5, 0.0, 0.3722], ["Ga", 0.6667, 0.3333, 0.3722], ["Ga", 0.8333, 0.6667, 0.3722], ["Ga", 0.8333, 0.1667, 0.3722], ["N", 0.1667, 0.6667, 0.3587], ["N", 0.3333, 1.0, 0.3587], ["N", 0.1667, 0.1667, 0.3587], ["N", 0.3333, 0.5, 0.3587], ["N", 0.5, 0.8333, 0.3587], ["N", 0.5, 0.3333, 0.3587], ["N", 0.6667, 0.6667, 0.3587], ["N", 0.8333, 1.0, 0.3587], ["N", 0.6667, 0.1667, 0.3587], ["N", 0.8333, 0.5, 0.3587], ["N", 0.0, 0.8333, 0.3587], ["N", 1.0, 0.3333, 0.3587], ["H", 0.3333, 1.0, 0.3372], ["H", 0.1667, 0.1667, 0.3372], ["H", 0.3333, 0.5, 0.3372], ["H", 0.5, 0.8333, 0.3372], ["H", 0.6667, 0.6667, 0.3372], ["H", 0.6667, 0.1667, 0.3372], ["H", 0.8333, 0.5, 0.3372], ["H", 0.0, 0.8333, 0.3372], ["H", 1.0, 0.3333, 0.3372], ["Ga", 0.9999, 0.5022, 0.9999], ["Ga", 0.176, 0.8388, 0.0015], ["Ga", 0.0021, 0.9971, 0.998], ["Ga", 0.1727, 0.33, 0.9982], ["Ga", 0.3235, 0.6584, 0.995], ["Ga", 0.3357, 0.1728, 0.9957], ["Ga", 0.5076, 0.5116, 0.995], ["Ga", 0.657, 0.8425, 0.0001], ["Ga", 0.4998, 0.9995, 0.0103], ["Ga", 0.6643, 0.3328, 0.9968], ["Ga", 0.8394, 0.6641, 0.001], ["Ga", 0.8386, 0.1687, 0.0068], ["N", 0.1681, 0.6672, 0.0138], ["N", 0.3391, 0.0121, 0.0145], ["N", 0.1675, 0.162, 0.0126], ["N", 0.3371, 0.5009, 0.0116], ["N", 0.4879, 0.8264, 0.0144], ["N", 0.5006, 0.3397, 0.0111], ["N", 0.6725, 0.6774, 0.0118], ["N", 0.8347, 0.9998, 0.0135], ["N", 0.6701, 0.1681, 0.0142], ["N", 0.829, 0.4931, 0.0137], ["N", 0.0054, 0.8346, 0.0138], ["N", 0.0058, 0.3354, 0.0133], ["Ga", 0.1679, 0.6666, 0.0542], ["Ga", 0.3308, 0.0023, 0.0557], ["Ga", 0.1672, 0.166, 0.0536], ["Ga", 0.3349, 0.5005, 0.0529], ["Ga", 0.4975, 0.8284, 0.0556], ["Ga", 0.4991, 0.3348, 0.0526], ["Ga", 0.6666, 0.6666, 0.0534], ["Ga", 0.8342, 0.998, 0.0551], ["Ga", 0.6685, 0.1702, 0.0562], ["Ga", 0.8326, 0.4989, 0.0544], ["Ga", 0.0004, 0.8336, 0.0545], ["Ga", 0.0038, 0.3363, 0.0549], ["N", 0.0, 0.5, 0.0682], ["N", 0.1667, 0.8333, 0.0682], ["N", 0.0, 0.0, 0.0682], ["N", 0.1667, 0.3333, 0.0682], ["N", 0.3333, 0.6667, 0.0682], ["N", 0.3333, 0.1667, 0.0682], ["N", 0.5, 0.5, 0.0682], ["N", 0.6667, 0.8333, 0.0682], ["N", 0.5, 0.0, 0.0682], ["N", 0.6667, 0.3333, 0.0682], ["N", 0.8333, 0.6667, 0.0682], ["N", 0.8333, 0.1667, 0.0682], ["Ga", 0.0, 0.5, 0.1094], ["Ga", 0.1667, 0.8333, 0.1094], ["Ga", 0.0, 0.0, 0.1094], ["Ga", 0.1667, 0.3333, 0.1094], ["Ga", 0.3333, 0.6667, 0.1094], ["Ga", 0.3333, 0.1667, 0.1094], ["Ga", 0.5, 0.5, 0.1094], ["Ga", 0.6667, 0.8333, 0.1094], ["Ga", 0.5, 0.0, 0.1094], ["Ga", 0.6667, 0.3333, 0.1094], ["Ga", 0.8333, 0.6667, 0.1094], ["Ga", 0.8333, 0.1667, 0.1094], ["N", 0.1667, 0.6667, 0.1229], ["N", 0.3333, 1.0, 0.1229], ["N", 0.1667, 0.1667, 0.1229], ["N", 0.3333, 0.5, 0.1229], ["N", 0.5, 0.8333, 0.1229], ["N", 0.5, 0.3333, 0.1229], ["N", 0.6667, 0.6667, 0.1229], ["N", 0.8333, 1.0, 0.1229], ["N", 0.6667, 0.1667, 0.1229], ["N", 0.8333, 0.5, 0.1229], ["N", 0.0, 0.8333, 0.1229], ["N", 1.0, 0.3333, 0.1229], ["Ga", 0.1667, 0.6667, 0.1641], ["Ga", 0.3333, 1.0, 0.1641], ["Ga", 0.1667, 0.1667, 0.1641], ["Ga", 0.3333, 0.5, 0.1641], ["Ga", 0.5, 0.8333, 0.1641], ["Ga", 0.5, 0.3333, 0.1641], ["Ga", 0.6667, 0.6667, 0.1641], ["Ga", 0.8333, 1.0, 0.1641], ["Ga", 0.6667, 0.1667, 0.1641], ["Ga", 0.8333, 0.5, 0.1641], ["Ga", 0.0, 0.8333, 0.1641], ["Ga", 1.0, 0.3333, 0.1641], ["N", 0.0, 0.5, 0.1776], ["N", 0.1667, 0.8333, 0.1776], ["N", 0.0, 0.0, 0.1776], ["N", 0.1667, 0.3333, 0.1776], ["N", 0.3333, 0.6667, 0.1776], ["N", 0.3333, 0.1667, 0.1776], ["N", 0.5, 0.5, 0.1776], ["N", 0.6667, 0.8333, 0.1776], ["N", 0.5, 0.0, 0.1776], ["N", 0.6667, 0.3333, 0.1776], ["N", 0.8333, 0.6667, 0.1776], ["N", 0.8333, 0.1667, 0.1776], ["Ga", 0.0, 0.5, 0.2188], ["Ga", 0.1667, 0.8333, 0.2188], ["Ga", 0.0, 0.0, 0.2188], ["Ga", 0.1667, 0.3333, 0.2188], ["Ga", 0.3333, 0.6667, 0.2188], ["Ga", 0.3333, 0.1667, 0.2188], ["Ga", 0.5, 0.5, 0.2188], ["Ga", 0.6667, 0.8333, 0.2188], ["Ga", 0.5, 0.0, 0.2188], ["Ga", 0.6667, 0.3333, 0.2188], ["Ga", 0.8333, 0.6667, 0.2188], ["Ga", 0.8333, 0.1667, 0.2188], ["N", 0.1667, 0.6667, 0.2323], ["N", 0.3333, 1.0, 0.2323], ["N", 0.1667, 0.1667, 0.2323], ["N", 0.3333, 0.5, 0.2323], ["N", 0.5, 0.8333, 0.2323], ["N", 0.5, 0.3333, 0.2323], ["N", 0.6667, 0.6667, 0.2323], ["N", 0.8333, 1.0, 0.2323], ["N", 0.6667, 0.1667, 0.2323], ["N", 0.8333, 0.5, 0.2323], ["N", 0.0, 0.8333, 0.2323], ["N", 1.0, 0.3333, 0.2323], ["H", 0.3333, 1.0, 0.2538], ["H", 0.1667, 0.1667, 0.2538], ["H", 0.3333, 0.5, 0.2538], ["H", 0.5, 0.8333, 0.2538], ["H", 0.6667, 0.6667, 0.2538], ["H", 0.6667, 0.1667, 0.2538], ["H", 0.8333, 0.5, 0.2538], ["H", 0.0, 0.8333, 0.2538], ["H", 1.0, 0.3333, 0.2538], ["O", 0.3142, 0.657, 0.6294], ["Y", 0.2894, 0.1963, 0.7884], ["O", 0.6026, 0.1687, 0.6938], ["Y", 0.8436, 0.5303, 0.6533], ["O", 0.8497, 0.0589, 0.7288], ["La", 0.4071, 0.6006, 0.7264], ["O", 0.2657, 0.5378, 0.8994], ["O", 0.6277, 0.1117, 0.7521], ["O", 0.1795, 0.4853, 0.7464], ["O", 0.0337, 0.2301, 0.908], ["O", 0.7552, 0.1403, 0.8652], ["O", 0.623, 0.4377, 0.6765], ["Y", 0.2271, 0.4756, 0.7924], ["O", 0.0235, 0.1365, 0.8442], ["O", 0.1047, 0.7822, 0.6307], ["O", 0.7318, 0.7875, 0.9067], ["Y", 0.892, 0.243, 0.8275], ["Y", 0.1347, 0.8433, 0.6728], ["O", 0.8185, 0.5361, 0.7627], ["O", 0.816, 0.0982, 0.6344], ["O", 0.6901, 0.8905, 0.6809], ["Y", 0.9292, 0.9799, 0.8043], ["O", 0.2566, 0.891, 0.8513], ["O", 0.3942, 0.5719, 0.6759], ["O", 0.6232, 0.6, 0.7286], ["Y", 0.4698, 0.8119, 0.6582], ["O", 0.6978, 0.5746, 0.8201], ["O", 0.2841, 0.599, 0.8326], ["La", 0.0543, 0.7171, 0.9367], ["O", 0.1111, 0.6876, 0.7854], ["O", 0.6884, 0.4653, 0.8893], ["O", 0.979, 0.3961, 0.7918], ["O", 0.1142, 0.2266, 0.7784], ["Y", 0.6243, 0.917, 0.771], ["La", 0.4261, 0.9937, 0.7234], ["Y", 0.1646, 0.4791, 0.6567], ["O", 0.9774, 0.9712, 0.9596], ["O", 0.5541, 0.1697, 0.9053], ["Y", 0.2638, 0.8845, 0.8031], ["O", 0.3626, 0.231, 0.6301], ["La", 0.8063, 0.6917, 0.8677], ["Y", 0.1613, 0.1607, 0.6589], ["O", 0.6702, 0.3431, 0.6295], ["O", 0.066, 0.2757, 0.6797], ["O", 0.1292, 0.9876, 0.8103], ["O", 0.2283, 0.8649, 0.9647], ["Y", 0.124, 0.4418, 0.9347], ["O", 0.4582, 0.6231, 0.78], ["La", 0.1722, 0.6586, 0.8672], ["Y", 0.183, 0.0411, 0.8573], ["Y", 0.4973, 0.1749, 0.6554], ["O", 0.6306, 0.2789, 0.9604], ["O", 0.019, 0.5446, 0.9071], ["Y", 0.1388, 0.1292, 0.9288], ["O", 0.3332, 0.162, 0.9562], ["O", 0.4068, 0.1522, 0.8275], ["O", 0.5514, 0.5487, 0.9569], ["La", 0.4549, 0.0203, 0.9426], ["O", 0.0401, 0.9451, 0.8942], ["O", 0.3406, 0.0344, 0.7677], ["O", 0.859, 0.6629, 0.9627], ["O", 0.7889, 0.6658, 0.6301], ["La", 0.5841, 0.1868, 0.7916], ["O", 0.3113, 0.6341, 0.9571], ["O", 0.9668, 0.6365, 0.6922], ["O", 0.2902, 0.0729, 0.6802], ["O", 0.797, 0.864, 0.8406], ["La", 0.0357, 0.5838, 0.739], ["O", 0.4962, 0.9318, 0.8069], ["La", 0.8248, 0.3622, 0.8849], ["O", 0.3049, 0.8039, 0.6886], ["O", 0.9717, 0.92, 0.6807], ["La", 0.4978, 0.0149, 0.8658], ["La", 0.2174, 0.3698, 0.8651], ["O", 0.6066, 0.7649, 0.6274], ["Y", 0.7656, 0.7841, 0.9489], ["O", 0.4848, 0.9928, 0.6328], ["La", 0.8201, 0.1578, 0.687], ["La", 0.6711, 0.3865, 0.7234], ["Y", 0.9465, 0.2437, 0.7557], ["La", 0.5286, 0.3601, 0.9266], ["O", 0.3009, 0.2234, 0.8891], ["O", 0.0243, 0.4058, 0.8567], ["O", 0.3305, 0.3675, 0.8195], ["Y", 0.8239, 0.8942, 0.6455], ["O", 0.3634, 0.8637, 0.909], ["O", 0.0329, 0.0211, 0.6267], ["O", 0.7411, 0.3326, 0.8297], ["O", 0.8782, 0.357, 0.7234], ["Y", 0.9018, 0.5415, 0.8073], ["La", 0.4735, 0.709, 0.9136], ["La", 0.5297, 0.38, 0.8459], ["O", 0.4926, 0.828, 0.7343], ["O", 0.9869, 0.4713, 0.6328], ["La", 0.5275, 0.7103, 0.8326], ["O", 0.5139, 0.3395, 0.7686], ["O", 0.9615, 0.6349, 0.8498], ["Y", 0.642, 0.5834, 0.775], ["O", 0.6389, 0.8747, 0.9624], ["O", 0.5456, 0.8423, 0.872], ["O", 0.0074, 0.5071, 0.9623], ["O", 0.2134, 0.3557, 0.6298], ["La", 0.8538, 0.016, 0.8816], ["O", 0.8152, 0.0941, 0.7921], ["La", 0.8096, 0.8429, 0.718], ["O", 0.5017, 0.557, 0.8683], ["O", 0.7718, 0.8258, 0.7728], ["O", 0.1629, 0.3001, 0.9606], ["La", 0.5128, 0.5091, 0.6462]]}, "definitions": "The barrier for holes is the channel's valence edge less the insulator's, and that for electrons is the insulator's conduction edge less the channel's. By our own rule, the glass's valence edge passes over one filled level for every 20 anions, which in oxides usually puts it 0.2 to 0.7 eV under the highest, and with nitrogen can put it further. Its conduction edge passes over up to as many empty levels that are spread over fewer than ten atoms.", "notes_on_the_results": {"known_limit": "Against 12 measured cases on GaN and SiC, ten of this method's conduction edges were within about 0.8 eV, as often high as low. MgO's was about 3 eV too low, and that of an oxide of Al and Ti 1.5 eV too high. So a change in the barrier for electrons between insulators was no better than predicting none. "}, "run_times": ["r²SCAN and HSE06 on the channel's crystal (4 atoms): 11 s on 16 vCPUs (Intel Xeon).", "melt, quench and vibrations of the glass with PET-MAD, 6 runs (95 atoms): 1,310 to 1,797 s each on 4 vCPUs (AMD EPYC).", "r²SCAN relaxation of the glass in the DFT code, 6 runs (95 atoms): 314 to 618 s each on 16 vCPUs (AMD EPYC, Intel Xeon).", "levels of the glass in the DFT code, once with HSE06 and twice with dielectric-dependent PBE0, 6 runs (95 atoms): 247 to 301 s each on 16 vCPUs (AMD EPYC).", "melt and quench of the insulator on the channel with PET-MAD, 10 runs (277 atoms): 703 to 1,420 s each on 16 vCPUs (AMD EPYC, Intel Xeon).", "r²SCAN relaxation of the stack in the DFT code, 10 runs (367 atoms): 525 to 2,185 s each on 16 vCPUs (AMD EPYC, Intel Xeon)."]}